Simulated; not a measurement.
{"formula": "Cs2PaI2Br4", "space_group": "C2/m", "property": "orbital make-up of the electronic states", "method": {"name": "r²SCAN+rVV10, with Löwdin's projections of the states", "program": "our DFT code", "known_error": "In our tests on 61 crystals, our DFT code and VASP agreed within 0.05 eV on a centre and 1 point on a share nine times in ten, but another choice of orbitals often changes a share by 10 to 60% of itself, and typically moves a centre by 0.1 eV, or by 0.3 for an early metal's d and 0.7 for a metal's p."}, "notes": ["Our DFT code projects the states on free atoms' orbitals, made orthogonal by Löwdin's method, and our own script averages over energy, so counts and shares are approximate.", "A shell's centre is the mean energy of the middle 80% of its filled states, over all its element's atoms, and its marks are the means around their 10% and 90% points. Its count includes its share of the bonds, so a formally empty shell has one too.", "Energies are from the valence-band top, and states are counted down to −12 eV, or −17 for Cs 5p, Pa 6d, I 5p and Br 4p. A shell may have gaps between its marks, so its centre is a mean and needn't be a level. Weight in a distant band can pull a mark far out, and the centre too.", "In reality the 5f states of Pa are much changed by spin–orbit coupling and by correlation, which are left out, so their figures are only a rough guide.", "The shares of the highest filled and the lowest empty state are means over any states that are degenerate with them. Those within 0.3 eV can differ, since a flatter band nearby can outweigh that state.", "The rest of the states lies in shells that aren't named, such as most elements' outer s, or in no orbital, as between the atoms. Most metals' empty p shells aren't projected on, so their neighbours' counts and shares take in part of that weight.", "The empty d shell of Cs isn't projected on, so the other atoms' shares take in part of that weight.", "The d shell of Pa is wide enough to take in part of the neighbours' states, so its weight in the filled states can be too high.", "These states are calculated without spin–orbit coupling, which would split Br 4p, Cs 5p and I 5p.", "The remaining notes are on the crystal's structure and ground state.", "Few compounds of Pa have been made, so a missing competing phase is likelier than usual.", "A partly filled 5f shell has several states in r²SCAN, and a calculation can end in one that is up to 0.1 eV per atom above the lowest, with another gap and another ranking of the magnetic orders.", "r²SCAN puts the filled 5f levels of protactinium too high and the empty ones too low, so the real gap may be much wider than r²SCAN's, as it was by 1.5 to 2 eV in our tests of three dioxides.", "With spin–orbit coupling a gap in r²SCAN+rVV10 is usually too narrow, so it needn't be nearer the real one than the gap without.", "r²SCAN+rVV10 can choose the wrong magnetic order, or give one to a crystal that really has none."], "caution": "The crystal's structure or ground state is in some doubt; see the notes after the results.", "structure": {"cell": {"a": 14.179, "b": 7.893, "c": 6.461, "beta": 89.07}, "sites": [["Cs", "4i", 0.3437, 0, 0.747], ["Pa", "2a", 0, 0, 0], ["I", "4i", 0.1805, 0, 0.2486], ["Br", "8j", 0.0776, 0.2549, 0.7519]], "relaxed_in": "r²SCAN+rVV10", "starting_structure": "a calculated one from the Alexandria database"}, "values": {"filled_shells": {"Cs 5p": {"electrons_per_atom": 6.0, "centre_eV": -8.8, "lower_mark_eV": -8.8, "upper_mark_eV": -8.8}, "Pa 6d": {"electrons_per_atom": 2.3, "centre_eV": null, "lower_mark_eV": null, "upper_mark_eV": -3.0}, "Pa 5f": {"electrons_per_atom": 1.8, "centre_eV": -1.21, "lower_mark_eV": -3.3, "upper_mark_eV": 0.0}, "I 5p": {"electrons_per_atom": 5.4, "centre_eV": -2.69, "lower_mark_eV": -3.9, "upper_mark_eV": -2.1}, "Br 4p": {"electrons_per_atom": 5.4, "centre_eV": -3.38, "lower_mark_eV": -4.4, "upper_mark_eV": -2.4}}, "shares_within_0.3_eV_of_the_valence_band_top_percent": {"Pa 5f": 100}, "shares_within_0.3_eV_of_the_conduction_band_bottom_percent": {"Pa 5f": 86, "Br 4p": 7, "I 5p": 4, "the rest": 3}, "shares_of_the_highest_filled_state_percent": {"Pa 5f": 100}, "shares_of_the_lowest_empty_state_percent": {"Pa 5f": 90, "I 5p": 4, "Br 4p": 3, "the rest": 3}, "other_spins_edge_below_the_valence_band_top_eV": 1.91, "other_spins_edge_above_the_conduction_band_bottom_eV": 0.49, "top_and_bottom_have_opposite_spins": false}, "ground_state": {"method": "r²SCAN+rVV10", "program": "our DFT code", "energy_above_hull_meV_per_atom": 8, "magnetic_order": "ferromagnetic", "kind_of_order_is_decided_in_this_method": false}, "notes_on_the_results": {"notes": ["Part of Pa 6d lies far down, among the s bands, which pull its lower mark down to −14.9 eV, and can pull its centre too, which comes out at −5.26 eV, so neither is given as a value.", "The highest energy at which Cs 5p holds most of the states is −8.70 eV, and the next band begins 3.80 eV above that.", "The remaining notes are on the crystal's structure and ground state.", "The ground state's moments on protactinium are the spins alone, without the orbital moments that spin–orbit coupling brings. The real moments on protactinium, and their order, may be quite different, or they may vanish.", "The magnetic order is undecided, since the lowest states are too close to rank with confidence.", "The gap depends on the order: in r²SCAN+rVV10 and on the same k-points, another state, with opposed spins and no net moment, has a gap that is 0.07 eV wider."]}, "run_times": {"this_property": ["Our DFT code, r²SCAN+rVV10 single point with density of states (9 atoms, 4×4×4 k-mesh, 576-point k-mesh for the density of states, spin-polarised): 94 s on 16 vCPUs (Intel Xeon)."]}}